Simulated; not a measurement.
{"formula": "Y3MnCo8", "space_group": "R3m", "property": "relaxed structure and formation energy", "method": {"name": "r²SCAN", "program": "dft", "known_error": "On magnetic metals in our tests, it missed measured formation enthalpies by 0.08 eV per atom and volumes by 2% on average. Its competing phases and elements may have used any of our builds. Put on one zero, their energies agreed within 0.13 meV per atom in nine of ten, but about one magnetic run in fifty ended in another state."}, "notes": ["A learned potential took the relaxation's first steps, and DFT finished it. No distortion of lower symmetry was looked for, except any that an order of spins or orbitals brings, so the crystal may be unstable against one.", "The hull is built from a list of measured and predicted phases of these elements, in the same method. Most of those were relaxed by a learned potential and then loosely by DFT, which in a few left the potential's cell as it was.", "In our tests the cohesive energies of 22 transition metals missed by 0.4 eV per atom on average, and a compound carries its elements' errors in proportion.", "The states at the Fermi level are averaged over about 0.1 eV.", "A label such as Y1 counts that element's sites, in the structure's order.", "The formation energy is relative to hcp Y (ferromagnetic in r²SCAN, unlike the real metal; the moments lower that metal by about 40 meV per Y atom), antiferromagnetic δ-Mn (lower in r²SCAN than its usual form) and ferromagnetic fcc Co (lower in r²SCAN than its usual form).", "Our list of phases has no other structure of this formula, so none was compared.", "r²SCAN puts the magnetic metals Cr, Fe and Co too low in energy beside many of their compounds, so one that has been made can seem unstable, most of all where that element is among its competing phases. In our tests, the formation energies of CoSb, Co₂P, Zr₂Co, HfCo₂, FeGe, FeSi and Cr₃Si lay about 0.1 to 0.2 eV per atom above measured ones, but those of Pt's alloys with Cr or Fe (CrPt₃, FePt, FePt₃ and Fe₃Pt) lay about as far below.", "r²SCAN can give a metal moments that are too large, or that the real one lacks, and can choose the wrong order."], "structure": {"cell": {"a": 4.996, "c": 24.555}, "sites": [["Y", "3a", 0, 0, 0], ["Y", "3a", 0, 0, 0.1291], ["Y", "3a", 0, 0, 0.5088], ["Mn", "3a", 0, 0, 0.6289], ["Co", "3a", 0, 0, 0.3127], ["Co", "3a", 0, 0, 0.8167], ["Co", "9b", 0.1639, 0.8361, 0.9019], ["Co", "9b", 0.1689, 0.8311, 0.3966]], "relaxed_in": "r²SCAN", "before_relaxation": {"source": "a calculated one from the Alexandria database", "space_group": "R3m", "cell": {"a": 4.999, "c": 24.55}, "sites": [["Y", "3a", 0, 0, 0], ["Y", "3a", 0, 0, 0.1281], ["Y", "3a", 0, 0, 0.5097], ["Mn", "3a", 0, 0, 0.631], ["Co", "3a", 0, 0, 0.3157], ["Co", "3a", 0, 0, 0.8163], ["Co", "9b", 0.1663, 0.8337, 0.9018], ["Co", "9b", 0.1691, 0.8309, 0.3973]]}}, "values": {"formation_energy_eV_per_atom": -0.098, "energy_above_hull_meV_per_atom": 52, "cohesive_energy_eV_per_atom": 4.55, "band_gap_eV": 0.0, "states_at_fermi_level_per_eV_per_atom": 0.82, "unenhanced_sommerfeld_coefficient_mJ_per_K2_per_mol_of_atoms": 1.94, "density_g_per_cm3": 7.44, "volume_Å3_per_atom": 14.74, "magnetic_order": "ferromagnetic", "kind_of_order_is_decided_in_this_method": true, "net_moment_μB_per_formula_unit": 14.33, "dimensions_of_bonding": 3, "is_polar": true, "nearest_neighbours_Å": {"Co–Co": 2.4, "Y–Co": 2.8, "Mn–Co": 2.86}, "neighbours": {"Y1": "12 Co (3 at 2.80, 3 at 2.93 and 6 at 2.94 Å), 3 Mn at 3.03 Å and 1 Y at 3.17 Å", "Y2": "12 Co (3 at 2.93, 6 at 2.98 and 3 at 2.99 Å) and 4 Y (3 at 3.10 and 1 at 3.17 Å)", "Y3": "12 Co (6 at 2.90, 3 at 2.95 and 3 at 3.12 Å), 1 Mn at 2.95 Å and 3 Y at 3.10 Å", "Mn": "12 Co (3 at 2.86, 6 at 2.90 and 3 at 2.91 Å) and 4 Y (1 at 2.95 and 3 at 3.03 Å)", "Co1": "6 Co (3 at 2.40 and 3 at 2.53 Å), 3 Mn at 2.91 Å and 3 Y at 2.93 Å [icosahedron]", "Co2": "6 Co (3 at 2.53 and 3 at 2.56 Å) and 6 Y (3 at 2.93 and 3 at 2.95 Å) [icosahedron]", "Co3": "6 Co at 2.40 to 2.54 Å, 4 Y (1 at 2.80, 2 at 2.90 and 1 at 2.99 Å) and 2 Mn at 2.90 Å [icosahedron]", "Co4": "6 Co (2 at 2.47, 3 at 2.53 and 1 at 2.56 Å), 1 Mn at 2.86 Å and 5 Y (2 at 2.94, 2 at 2.98 and 1 at 3.12 Å) [icosahedron]"}, "lowest_mixture_of_other_formulas": [{"formula": "Y3Co8", "space_group": "Im-3m", "share_of_atoms": 0.825, "formation_energy_eV_per_atom": -0.14, "structure_is_by_analogy": true}, {"formula": "Mn2Co", "space_group": "I4/mmm", "share_of_atoms": 0.125, "formation_energy_eV_per_atom": -0.227, "structure_is_from": "our own calculations"}, {"formula": "YCo", "space_group": "R-3m", "share_of_atoms": 0.05, "formation_energy_eV_per_atom": -0.116, "structure_is_from": "the Materials Project"}], "energy_above_that_mixture_meV_per_atom": 52}, "notes_on_the_results": {"notes": ["The relaxed crystal is itself among the listed phases, one from Alexandria."]}, "run_times": {"relaxation_and_ground_state": ["The learned potential PET-OMat, first guess at the structure, which DFT may not use (12 atoms): 11 s on 4 vCPUs (AMD EPYC).", "r²SCAN single point, 3 runs (12 atoms, spin-polarised): from 60 s (64 k-points) to 1.8 min (256 k-points, light settings) on 4 vCPUs (AMD EPYC), summing to 4.5 min.", "r²SCAN single point (12 atoms, 256 k-points, spin-polarised, light settings): 2.2 min on 16 vCPUs (AMD EPYC).", "r²SCAN relaxation, 3 runs (spin-polarised): from 47 s (12 atoms, 256 k-points, 8 steps) to 55 s (24 atoms, 128 k-points, 6 steps) on 16 vCPUs (AMD EPYC), summing to 2.6 min.", "r²SCAN single point, 14 runs (12 atoms, 256 k-points, spin-polarised, light settings): 37 to 58 s each on 4 vCPUs (AMD EPYC), summing to 11 min.", "r²SCAN single point, 20 runs (spin-polarised): from 12 s (24 atoms, 128 k-points, light settings) to 46 s (24 atoms, 256 k-points) on 16 vCPUs (AMD EPYC), summing to 8.3 min.", "r²SCAN single point with band energies (12 atoms, 512 k-points, bands at 150 k-points, spin-polarised): 40 s on 16 vCPUs (AMD EPYC).", "Together these used 4.7 vCPU-hours."]}}